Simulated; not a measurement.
{"formula": "La3Al2Si2", "space_group": "Immm", "property": "electric field gradients and quadrupole couplings", "method": {"name": "r²SCAN", "program": "dft", "known_error": "In our tests on 74 crystals, none a known magnet or with a U, 83 quadrupole couplings lay typically 10% from the measured ones, but small ones can be far off, and in four salts with nearly degenerate d orbitals Fe's Mössbauer splittings were mostly 1.6 to 3 times too large."}, "notes": ["The gradients are for atoms at rest. Vzz is the tensor's principal value of largest size. A coupling is the size of eQVzz/h, for the isotope's tabulated quadrupole moment Q (Stone, IAEA, INDC(NDS)-0833, 2021). A site's number counts its element's sites in the structure's order.", "The gradients are those of the magnetic state, whose order, uneven filling of the orbitals or slight distortion can give a site a gradient or an asymmetry that the structure's symmetry forbids. Where it makes a site's atoms differ, the largest is given. An NQR line leaves out the hyperfine field of that order, which would split it.", "The remaining notes are on the crystal's structure and ground state.", "r²SCAN can give a metal moments that are too large, or that the real one lacks, and can choose the wrong order."], "caution": "Some of these results are doubtful; see the notes after them.", "structure": {"cell": {"a": 4.149, "b": 4.534, "c": 19.208}, "sites": [["La", "2a", 0, 0, 0], ["La", "4j", 0.5, 0, 0.1878], ["Al", "4i", 0, 0, 0.4334], ["Si", "4j", 0.5, 0, 0.3606]], "relaxed_in": "r²SCAN", "starting_structure": "a guess, made by putting other elements into another crystal's structure, and relaxing or resizing it with learned potentials"}, "values": {"sites": {"La1": {"Vzz_1e21_V_per_m2": -8.48, "asymmetry": 0.07, "isotope": "139La", "quadrupole_coupling_size_MHz": 42.2, "highest_NQR_line_MHz": 9.04}, "La2": {"Vzz_1e21_V_per_m2": 1.88, "asymmetry": 0.55, "isotope": "139La", "quadrupole_coupling_size_MHz": 9.39, "highest_NQR_line_MHz": 1.95}, "Al": {"Vzz_1e21_V_per_m2": 0.61, "asymmetry": 0.53, "Vzz_axis": "along a", "isotope": "27Al", "quadrupole_coupling_size_MHz": 2.16, "highest_NQR_line_MHz": 0.618}, "Si": {"Vzz_1e21_V_per_m2": -0.99, "asymmetry": 0.23}}}, "ground_state": {"method": "r²SCAN", "program": "dft", "energy_above_hull_meV_per_atom": 0, "magnetic_order": "antiferromagnetic"}, "notes_on_the_results": {"notes": ["By Löwdin's projections, Al's p orbital along the axis of Vzz holds 0.68 electrons, and the two across it 0.80 each on average. These counts move charge from anions to cations, so they compare only between sites with like neighbours, and to about 0.03 electron. In our tests an imbalance of under 0.2 electron followed the gradient poorly.", "At La1, La2 and Si, a coarser mesh of k-points may change the gradient by up to a quarter, or by 0.04 × 10²¹ V/m² where it is small.", "The remaining notes are on the crystal's structure and ground state.", "Learned potentials relaxed some other structures of this formula and put them higher, and DFT didn't calculate them, so one may still be lower."]}, "run_times": {"this_property": ["r²SCAN single point with electric field gradients, 2 runs (14 atoms, spin-polarised): 39 s (252 k-points) and 53 s (546 k-points) on 16 vCPUs (AMD EPYC).", "r²SCAN single point (14 atoms, 256 k-points, spin-polarised): 37 s on 16 vCPUs (AMD EPYC).", "Together these used 34 vCPU-minutes."]}}